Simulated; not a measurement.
{"formula": "Mg2ScO2(BO3)", "space_group": "Pbam", "property": "band gap", "method": {"name": "HSE06, without phonons or spin–orbit coupling, but for the values that name the coupling", "program": "dft"}, "notes": ["Coordinates of k are in the reciprocal axes of the conventional cell."], "values": {"band_gap_eV": 6.61, "gap_type": "direct", "valence_top_at": "Γ", "conduction_bottom_at": "Γ", "least_direct_gap_eV": 6.61, "band_gap_with_spin_orbit_eV": 6.61}, "structure": {"cell": {"a": 9.385, "b": 12.423, "c": 3.089}, "sites": [["Mg", "2a", 0, 0, 0], ["Mg", "2d", 0, 0.5, 0.5], ["Mg", "4g", 0.0048, 0.283, 0], ["Sc", "4h", 0.2379, 0.1184, 0.5], ["B", "4h", 0.2215, 0.8603, 0.5], ["O", "4g", 0.1026, 0.1431, 0], ["O", "4g", 0.1125, 0.5772, 0], ["O", "4h", 0.1312, 0.356, 0.5], ["O", "4h", 0.1437, 0.7651, 0.5], ["O", "4h", 0.148, 0.957, 0.5]], "relaxed_in": "r²SCAN", "starting_structure": "a guess, made by putting other elements into another crystal's structure, and relaxing or resizing it with learned potentials"}, "ground_state": {"method": "r²SCAN", "program": "dft", "energy_above_hull_meV_per_atom": 1, "band_gap_eV": 5.27, "magnetic_order": "none"}, "notes_on_the_results": {"notes": ["The valence bands are as high at a point near k = (0, 0, 0.1), to within 0.01 eV.", "Spin–orbit coupling doesn't change the gap in r²SCAN on this structure, and so is taken not to change HSE06's."], "on_the_method": {"known_error": "In our tests on 19 crystals other than halides to which it gave over 6 eV, HSE06 missed the measured gap, mostly an edge of absorption, by 0.65 eV on average, and was usually too narrow."}}, "run_times": {"this_property": ["HSE06 single point with band energies (36 atoms, 12 k-points, bands at 6 k-points): 20 s on 16 vCPUs (AMD EPYC).", "r²SCAN+SOC single point with band energies (36 atoms, 24 k-points, with a search for the band edges over many further k-points): 3.2 min on 16 vCPUs (AMD EPYC).", "Together these used 56 vCPU-minutes.", "Of these, the runs added for a study of the band edges with spin–orbit coupling (methods run: r²SCAN+SOC) used 51 vCPU-minutes.", "A calculation may also rest on runs that weren't added for it."]}}